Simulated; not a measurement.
{"formula": "FeAu8", "space_group": "I4/mmm", "property": "magnetocrystalline anisotropy and orbital moments", "method": {"name": "r²SCAN with spin–orbit coupling, in the projected form, by second variation, summed by tetrahedra", "program": "dft", "known_error": "On 20 ferromagnetic metals in our tests, given their measured structures and orders, it had the measured easy direction for 16 and the anisotropy constant within a factor of two for 10, but another order can reverse its sign. r²SCAN has no unique form for spins that can tilt. On 60 random magnets with small cells, in the DFT code but with smearing, older PAW data and coarser k-meshes, the spin–orbit part in its multicollinear form, which we trust less, differed from the projected form's by a median of 21%, and had the other sign for 6. In the projected form, second variation came within 10% of self-consistent runs for 56 of the 58 of those that had both."}, "notes": ["With so heavy an element, second variation can be a third off a self-consistent result.", "The anisotropy is for 0 K, and includes the dipolar energy. We haven't tested the orbital moments against measurements.", "The remaining notes are on the crystal's structure and ground state.", "r²SCAN puts the magnetic metals Cr, Fe and Co too low in energy beside many of their compounds, so one that has been made can seem unstable, most of all where that element is among its competing phases.", "r²SCAN can give a metal moments that are too large, or that the real one lacks, and can choose the wrong order."], "caution": "The crystal's structure or ground state is in some doubt; see the notes after the results.", "structure": {"cell": {"a": 8.783, "c": 4}, "sites": [["Fe", "2a", 0, 0, 0], ["Au", "8h", 0.3383, 0.3383, 0], ["Au", "8i", 0.3297, 0, 0]], "relaxed_in": "r²SCAN", "starting_structure": "a calculated one from the Alexandria database"}, "values": {"anisotropy_constant_MJ_per_m3": 0.24, "anisotropy_energy_meV_per_magnetic_atom": 0.23, "easy_axis": "[0 0.54 1]", "hard_axis": "a", "direction_is_clear_of_the_k_point_error": true, "orbital_moments_μB": {"spins along [0 0.54 1]": {"Fe": 0.006}, "spins along [0 −0.38 1]": {"Fe": -0.006}}}, "ground_state": {"method": "r²SCAN", "program": "dft", "energy_above_hull_meV_per_atom": 43, "magnetic_order": "antiferromagnetic"}, "notes_on_the_results": {"notes": ["In the calculated order, spins are opposed in all of the Fe–Fe pairs at 4.00 Å. The real crystal's pattern can be another.", "Spin–orbit coupling is added to the collinear state by second variation. In r²SCAN the spin moments within atomic spheres are Fe ±3.29 μB.", "The easiest direction is [0 0.54 1]. Spins along [0 −0.38 1] cost 0.233 meV per magnetic atom more, and along a, the hardest, 0.281. The barrier between the first two is K = 0.242 MJ/m³, to within about 0.048 from the k-points and how they are summed. The order has less symmetry than the crystal, and this is for the domain whose spins are reversed by the shortest step along [1 1 −1] and kept by that along [111].", "In meV per magnetic atom, the energy along [0 −0.38 1] less that along [0 0.54 1] is made of +0.265 from spin–orbit coupling in second variation with smearing, −0.040 from removing the smearing and +0.008 from the dipolar fields between the atoms (without a sample's shape). Half the change in each element's spin–orbit energy is Fe +0.175, Au +0.035. That splits what two elements cause together equally between them, and would add up to the first part if second order were exact.", "Orbital moments are means over a site's atoms, projected on orthogonalised (Löwdin) atomic orbitals, in second variation, and positive where parallel to the atom's spin.", "The dipolar part is summed over the spin density of the run without spin–orbit coupling. It leaves out each atom's field on itself, taking an atom to be all the points that lie nearest to it.", "In its projected form, r²SCAN sees the spin density only along the direction that is being tested, so a tilt of the spins away from that direction has no exchange field.", "The finest k-mesh has 1,176 points. The directions' energies are summed on it by tetrahedra, which have no smearing but converge more slowly with the k-mesh. The density, the spin and orbital moments and the elements' shares have a Gaussian smearing of 0.1 eV. The PAW data and the cutoff, of 561 eV, are the defaults of the DFT code.", "The remaining notes are on the crystal's structure and ground state.", "In its magnetic order, a distortion strains the crystal by up to 0.9% and shifts atoms by up to 0.02 Å, which is averaged out in the structure that is given."]}, "run_times": {"this_property": ["r²SCAN single point (18 atoms, 147 k-points, spin-polarised): 36 s on 16 vCPUs (Intel Xeon).", "NumPy and SciPy, dipolar sum over the spin density: 7 s on 16 vCPUs (Intel Xeon).", "r²SCAN single point with force-theorem magnetic anisotropy, continued from the converged state (18 atoms, 147 k-points, 1,176-point k-mesh for the non-self-consistent bands, spin-polarised): 8.5 min on 16 vCPUs (Intel Xeon).", "Together these used 2.5 vCPU-hours."]}}